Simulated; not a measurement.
{"formula": "BaSn2O3", "space_group": "Pnna", "property": "refractive index and optical absorption", "method": {"name": "r²SCAN by independent particles, moved to HSE06's gap, without excitons, local fields, phonons or spin–orbit coupling", "program": "dft", "known_error": "In our tests on 54 crystals with direct gaps over 1.2 eV, it missed the refractive index measured below the gap by 3% on average, while Abbe numbers were about a quarter too high, and absorption near the edge was often only half the measured."}, "notes": ["The onsets share the error of HSE06's gap. In our tests on 31 oxides and halides of Zn, Cd, Ga, In, Ge, Sn or Sb, HSE06's gap was nearly always narrower than the measured one, by 0.55 eV on average.", "Coordinates of k are in the reciprocal axes of the conventional cell.", "The remaining notes are on the crystal's structure and ground state.", "The gap in r²SCAN is typically 20 to 30% too narrow, by our tests."], "caution": "Some of these results are doubtful; see the notes after them.", "values": {"refractive_index_at_long_wavelengths": 2.33, "electronic_permittivity": 5.41, "refractive_index_at_589_nm": 2.7, "refractive_index_at_589_nm_by_polarisation": {"along a": 2.84, "along b": 2.61, "along c": 2.65}, "birefringence_at_long_wavelengths": 0.057, "birefringence_at_589_nm": 0.225, "abbe_number": null, "onset_of_direct_absorption_at_1_per_μm_eV": 1.96, "onset_above_band_gap_eV": 0.48, "onset_of_direct_absorption_at_10_per_μm_eV": 2.48, "direct_absorption_at_589_nm_per_μm": 2.3, "efficiency_of_an_ideal_solar_cell_0.5_μm_thick_by_direct_absorption_percent": 16.5}, "structure": {"cell": {"a": 11.06, "b": 8.102, "c": 5.609}, "sites": [["Ba", "4d", 0.2363, 0.25, 0.25], ["Sn", "8e", 0.0738, 0.0062, 0.744], ["O", "4d", 0.6259, 0.25, 0.25], ["O", "8e", 0.1045, 0.5218, 0.1219]], "relaxed_in": "r²SCAN", "starting_structure": "a calculated one from the Open Quantum Materials Database"}, "ground_state": {"method": "r²SCAN", "program": "dft", "energy_above_hull_meV_per_atom": 101, "magnetic_order": "none"}, "notes_on_the_results": {"notes": ["Every transition is moved up by 0.37 eV, which makes the least direct gap 1.86 eV, as in HSE06. The band gap in HSE06 is 1.48 eV, and without phonons nothing is absorbed between the two.", "The transition across r²SCAN's least direct gap, at a point near k = (0, 0, 0.34), is weak: its Kane energy 2|p|²/m is 0.03 eV, as a mean over polarisations (0.00 along a, 0.09 along b and 0.00 along c). The first transition at that point whose mean Kane energy is 1 eV or more lies 0.87 eV higher.", "Some polarisation reaches 1 per μm at 1.92 eV, and at 2.30 eV all of them do, a spread of 0.37 eV. By axis, it is first reached at 1.92 eV along a, 2.30 eV along b and 2.28 eV along c.", "Up to 9 eV, the mean ε₂, smoothed by 0.1 eV, has a peak of 5.2 at 4.1 eV.", "Light of 589 nm lies above the direct gap, so the index there is the real part of a complex one, which we haven't tested and which can change fast with the wavelength. The mean index rises by 0.2044 from 656 to 486 nm, for an Abbe number of 8.3, which doesn't count, since the crystal absorbs at or near those wavelengths.", "Sunlight (AM1.5G) offers 29.6 mA/cm² above the band gap of 1.48 eV, of which a film 500 nm thick on a mirror, with no reflection at its front, absorbs 15.3 by direct transitions. With only the radiative loss of a perfect absorber with that gap, a film's efficiency would be 16.5%. With so indirect a gap a real film also absorbs with a phonon's help, as silicon does, and could be far more efficient.", "The remaining notes are on the crystal's structure and ground state.", "Another structure of this formula, one from OQMD in space group C2/c, lies 17 meV per atom below the crystal."]}, "run_times": {"this_property": ["HSE06 single point with band energies (24 atoms, 32 k-points, bands at 3 k-points): 39 s on 32 vCPUs (AMD EPYC).", "r²SCAN single point with independent-particle optics (24 atoms, 36 k-points, 18-point k-mesh for the optics, 228 bands, k·p interpolation between the k-points): 2.3 min on 4 vCPUs (AMD EPYC).", "r²SCAN single point with independent-particle optics (24 atoms, 36 k-points, 1 k-point for the optics, 54 empty bands): 48 s on 4 vCPUs (AMD EPYC).", "Together these used 33 vCPU-minutes."]}}